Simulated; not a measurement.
{"material": "amorphous Si₆₃H₂₇C₁₀ at 2.323 g/cm³", "family": "covalent amorphous films", "design": {"base": "Si", "second": "C", "second_percent": 10, "third": "H", "third_percent": 27, "fourth": null, "fourth_percent": 0, "packing": 104}, "nominal_atomic_percent": {"C": 10.0, "H": 27.0, "Si": 63.0}, "method": "One cell of this glass, which learned potentials quenched from the melt and DFT then relaxed. One cell's values scatter about the glass's. Springs hindered gas molecules from forming while it was hot, and where there is Si they also hinder any O from bonding to C or H. The density is an input. So fast a quench leaves far more dangling bonds than a real film has, and the composition may really crystallise or unmix. VASP then calculated the cells in r²SCAN+rVV10 at one k-point, without spin. A cell counts as relaxed if no force is over 0.15 eV/Å. A learned potential proposes how the ions follow a strain or a field, and directions in which it slides are pinned. That can leave one cell's modulus a fifth too high. The moduli are Voigt's averages, an upper bound. Neighbours are counted within 0.4 Å of the sum of their covalent radii but not across four-membered rings, and their means are over the atoms other than hydrogen. The mean bond length averages each kind of bond's median, and leaves out bonds to hydrogen. The formation energy is from the elements' crystals and molecules, whose runs had their own cutoff and k-meshes, with no correction. The electrons' responses are plain r²SCAN's. The spectrum is of independent electrons on a finer mesh, with the empty bands raised by HSE06's shift. The index is at 633 nm, from ε∞ in a finite field, with that spectrum's dispersion. A defect's absorption can pull a cell's index below √ε∞.", "check_against_measurements": {"summary": "Against measurements on deposited films, at their measured densities, this method's mean error, and its root-mean-square error in a change, were: Young's modulus 15% high and 31% (9 cases, and 4 with no value); index 31% high and 76% (10 cases, and 7 with no value); dielectric constant κ 4% low and 23% (13 cases, and 1 with no value). Over amorphous materials of all sorts, they were 1% high and 2% for 50 bond lengths, and 1% high and 13% for 53 coordination numbers. The index did no better than predicting no change. No formation energy or thermal conductivity was compared.", "properties": {"Young's modulus": {"bar": "missed, with an error in a change of 31%, against a bar of 22% and 143% for predicting no change", "least_change_taken_as_resolved": "37%"}, "dielectric constant κ": {"bar": "missed, with an error in a change of 23%, against a bar of 15% and 40% for predicting no change", "least_change_taken_as_resolved": "27%"}, "mean bond length": {"bar": "missed, with an error in a change of 2.7% among films, against a bar of 2% and 22% for predicting no change", "least_change_taken_as_resolved": "4%"}, "mean coordination number": {"bar": "missed, with an error in a change of 13% (15% among films), against a bar of 10% and 69% for predicting no change", "least_change_taken_as_resolved": "17%"}}, "failed": {"refractive index": "an error in a change of 76%, against a bar of 3.5% and 18% for predicting no change"}}, "caution": "Some of these results are doubtful; see the notes after them.", "atoms_in_the_cell": {"C": 12, "H": 32, "Si": 76}, "density_g_per_cm3": 2.323, "youngs_modulus_gpa": 114.679, "mean_coordination": 4.034, "mean_bond_length_angstrom": 2.257, "formation_energy_ev_per_atom": 0.204, "pressure_gpa": 5.057, "bulk_modulus_gpa": 83.352, "shear_modulus_gpa": 45.125, "hse06_gap_between_levels_at_gamma_ev": 0.797, "failures": ["It gave no response to a field. Its ε∞ was very uneven or far too large, as a level in the gap can make it, and is left out."], "structure_from_the_learned_potential": {"cubic_cell_side_angstrom": 11.821, "positions_angstrom": {"C": [[4.784, 0.956, 6.052], [11.231, 2.095, 9.116], [1.336, 0.146, 9.737], [1.15, 0.952, 6.681], [3.148, 8.602, 8.99], [0.069, 8.596, 9.023], [2.792, 3.718, 5.598], [3.368, 9.908, 6.098], [10.24, 11.121, 9.737], [11.662, 0.221, 6.982], [4.463, 2.948, 8.35], [1.678, 10.802, 10.698]], "H": [[3.781, 1.29, 5.81], [4.018, 11.507, 3.999], [5.402, 1.802, 6.322], [10.837, 0.841, 6.603], [2.015, 0.366, 6.975], [2.826, 3.88, 4.519], [1.618, 8.067, 6.831], [2.023, 2.988, 5.805], [2.093, 0.809, 0.481], [2.882, 10.823, 6.398], [6.088, 0.179, 3.039], [1.647, 10.349, 1.486], [11.277, 4.576, 8.307], [3.742, 2.201, 8.025], [11.481, 7.534, 0.356], [3.397, 6.912, 11.137], [3.925, 3.748, 8.851], [6.604, 11.022, 5.955], [1.23, 1.894, 7.229], [3.998, 11.066, 8.226], [4.433, 10.092, 5.962], [5.36, 10.621, 1.629], [2.155, 0.269, 9.021], [4.924, 2.653, 4.338], [3.748, 3.318, 5.899], [1.254, 1.185, 5.62], [10.653, 11.093, 10.757], [5.525, 2.529, 2.111], [4.946, 3.384, 7.478], [4.762, 0.261, 6.881], [5.214, 0.478, 5.183], [2.977, 9.601, 5.129]], "Si": [[11.414, 2.358, 0.403], [9.127, 7.797, 10.456], [0.886, 1.961, 10.288], [1.432, 3.383, 1.939], [4.865, 7.533, 3.932], [0.503, 4.909, 0.027], [8.46, 11.405, 1.089], [10.157, 9.379, 9.144], [2.468, 5.35, 6.413], [6.332, 6.248, 7.103], [8.765, 0.464, 9.947], [0.839, 10.915, 4.046], [3.337, 8.787, 2.667], [8.561, 4.265, 9.979], [11.498, 0.284, 8.817], [11.528, 2.906, 3.408], [5.715, 6.035, 9.328], [6.725, 5.606, 1.037], [4.574, 2.154, 1.035], [10.771, 0.278, 1.194], [2.056, 3.937, 10.389], [2.905, 11.148, 3.106], [8.002, 2.458, 3.564], [10.194, 5.732, 10.814], [4.689, 9.48, 0.929], [4.377, 10.012, 9.193], [7.904, 2.037, 1.239], [9.071, 5.493, 1.162], [1.567, 9.038, 9.984], [9.729, 3.352, 1.88], [10.777, 3.277, 7.771], [8.376, 9.605, 7.641], [11.6, 10.463, 6.012], [11.027, 0.649, 3.46], [7.878, 11.575, 6.487], [1.906, 5.531, 8.71], [1.227, 7.282, 11.698], [8.862, 0.233, 4.402], [0.069, 8.578, 7.19], [3.225, 5.007, 1.93], [0.169, 6.818, 3.492], [7.282, 4.435, 6.046], [6.68, 9.722, 9.327], [9.724, 6.261, 3.229], [4.298, 6.798, 6.08], [7.232, 11.045, 3.053], [3.561, 6.883, 9.628], [3.975, 4.099, 11.728], [6.266, 4.306, 10.798], [5.146, 0.761, 11.149], [3.584, 10.845, 11.146], [6.628, 8.013, 0.918], [8.776, 9.078, 0.53], [6.069, 3.573, 4.248], [7.571, 1.349, 8.187], [9.124, 4.376, 4.549], [5.33, 5.392, 2.943], [11.016, 8.907, 1.036], [6.866, 7.699, 10.365], [8.563, 7.92, 4.395], [6.745, 8.727, 3.278], [11.639, 6.667, 9.029], [8.242, 7.514, 6.63], [10.521, 6.769, 6.943], [0.342, 5.825, 5.555], [8.46, 3.433, 7.785], [2.606, 1.294, 1.8], [7.056, 11.263, 11.062], [5.775, 2.241, 9.475], [2.0, 7.007, 2.029], [3.125, 8.44, 7.163], [11.163, 3.761, 5.486], [9.831, 9.829, 4.61], [0.625, 10.628, 0.445], [11.55, 9.079, 3.264], [9.888, 2.406, 10.463]]}}, "structure_relaxed_by_dft": {"cubic_cell_side_angstrom": 11.821, "positions_angstrom": {"C": [[4.763, 0.989, 5.923], [11.196, 2.168, 9.097], [1.299, 0.248, 9.754], [1.088, 0.991, 6.651], [3.13, 8.675, 8.995], [0.037, 8.606, 9.103], [2.892, 3.765, 5.755], [3.307, 9.946, 6.106], [10.213, 11.202, 9.74], [11.593, 0.262, 6.952], [4.249, 2.746, 8.386], [1.651, 10.91, 10.717]], "H": [[3.758, 1.297, 5.639], [4.133, 11.214, 4.051], [5.33, 1.854, 6.256], [10.752, 0.878, 6.584], [1.949, 0.408, 6.977], [2.722, 3.939, 4.688], [1.559, 8.055, 6.836], [2.298, 2.912, 6.063], [2.146, 0.893, 0.622], [2.793, 10.873, 6.322], [6.029, 0.13, 2.718], [1.568, 10.654, 1.58], [11.19, 4.652, 8.306], [3.658, 1.949, 7.935], [0.671, 6.405, 11.063], [3.559, 7.021, 11.172], [3.591, 3.35, 9.014], [6.539, 10.946, 5.881], [1.143, 1.946, 7.186], [3.859, 11.192, 8.218], [4.38, 10.137, 6.01], [5.229, 10.352, 1.614], [2.131, 0.43, 9.058], [4.926, 2.662, 4.216], [3.944, 3.531, 5.869], [1.211, 1.203, 5.583], [10.606, 11.194, 10.773], [5.85, 2.499, 2.008], [4.629, 3.405, 7.604], [4.73, 0.265, 6.732], [5.258, 0.56, 5.058], [2.972, 9.56, 5.139]], "Si": [[11.037, 2.239, 0.37], [8.951, 7.902, 10.352], [0.788, 2.023, 10.339], [1.911, 3.15, 2.504], [4.885, 7.549, 3.895], [0.661, 4.114, 0.769], [8.504, 10.824, 1.045], [10.12, 9.456, 9.177], [2.473, 5.368, 6.59], [6.332, 6.286, 7.098], [8.697, 0.511, 9.887], [0.842, 10.861, 4.054], [3.198, 8.648, 2.682], [8.407, 4.293, 9.915], [11.468, 0.354, 8.798], [11.697, 2.811, 3.57], [5.656, 6.077, 9.289], [6.809, 5.399, 1.036], [4.781, 2.108, 1.054], [10.583, 0.193, 1.256], [1.998, 3.953, 10.636], [2.958, 10.999, 3.187], [8.14, 2.622, 3.428], [9.933, 5.863, 10.652], [4.429, 9.32, 0.864], [4.332, 10.141, 9.159], [8.333, 3.214, 1.147], [9.056, 6.22, 1.08], [1.571, 9.122, 10.035], [10.438, 4.057, 1.964], [10.73, 3.341, 7.777], [8.404, 9.667, 7.581], [11.532, 10.481, 5.997], [11.002, 0.598, 3.49], [7.805, 11.572, 6.374], [1.852, 5.562, 8.909], [1.21, 7.571, 0.001], [8.785, 0.233, 4.288], [0.013, 8.641, 7.254], [3.386, 4.94, 2.078], [0.182, 6.852, 3.569], [7.211, 4.439, 6.044], [6.628, 9.833, 9.224], [9.784, 6.162, 3.287], [4.29, 6.861, 6.091], [7.198, 11.047, 2.932], [3.551, 6.961, 9.671], [4.014, 4.048, 0.007], [6.149, 4.289, 10.683], [5.229, 0.718, 11.156], [3.552, 10.9, 11.168], [6.241, 7.812, 0.787], [9.08, 8.597, 0.705], [6.13, 3.52, 4.204], [7.505, 1.329, 8.095], [9.127, 4.371, 4.661], [5.488, 5.422, 2.998], [11.339, 8.787, 0.905], [6.707, 7.839, 10.328], [8.544, 7.886, 4.331], [6.77, 8.704, 3.058], [11.564, 6.661, 9.129], [8.25, 7.554, 6.593], [10.52, 6.781, 6.999], [0.375, 5.857, 5.63], [8.4, 3.439, 7.749], [2.907, 1.138, 1.89], [7.111, 11.226, 11.067], [5.701, 2.17, 9.407], [1.944, 6.77, 2.035], [3.076, 8.496, 7.182], [11.203, 3.784, 5.548], [9.786, 9.818, 4.541], [0.575, 10.765, 0.473], [11.537, 9.087, 3.196], [9.742, 2.475, 10.366]]}}, "notes_on_the_results": {"known_limit": "A later test found that the cells of amorphous Si₆₃H₂₇C₁₀ at 2.323 g/cm³ (a packing of 104) have partly unmixed. On average, Si is 90% of the atoms in a cell's richer half and 44% in the other, where a random mix would give about 70% and 56%. The means over the cells may therefore depend on their size, and needn't be a uniform film's. "}, "run_times": ["melt and quenches on learned NEPs in LAMMPS, and an anneal on PET-MAD-S 1.6, 6 runs (120 to 126 atoms): 5,907 to 6,972 s each on 4 vCPUs (AMD EPYC).", "r²SCAN+rVV10 relaxation in VASP, 6 runs (120 to 126 atoms): 700 to 1,447 s each on 16 vCPUs (AMD EPYC, Intel Xeon).", "r²SCAN response to a field in VASP, 3 runs (120 to 126 atoms): 1,119 to 2,568 s each on 16 vCPUs (AMD EPYC, Intel Xeon).", "r²SCAN+rVV10 force constants in VASP, 3 runs (120 to 126 atoms): 501 to 949 s each on 16 vCPUs (AMD EPYC, Intel Xeon).", "r²SCAN+rVV10 elastic constants in VASP, 6 runs (120 to 126 atoms): 840 to 1,413 s each on 16 vCPUs (AMD EPYC, Intel Xeon).", "HSE06 levels in VASP, 4 runs (120 to 126 atoms): 104 to 161 s each on 16 vCPUs (AMD EPYC).", "r²SCAN optical spectrum in VASP, 4 runs (120 to 126 atoms): 375 to 673 s each on 16 vCPUs (AMD EPYC).", "r²SCAN response to a field in VASP, with no result: 6,923 s on 16 vCPUs (AMD EPYC)."]}